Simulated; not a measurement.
{"material": "amorphous SiO₂/largely crystalline HfO₂ with an oxide layer of 75% Ce and 25% Nb", "family": "dipole layers between amorphous silica and largely crystalline hafnia", "design": {"dopant": "Nb", "codopant": "Ce", "share": 75}, "added_cations_1e14_per_cm2": {"Ce": 5.44, "Nb": 1.81}, "method": "Learned potentials made this structure. NEP89 quenched the two films, and PET-MAD relaxed them, and then, with every mass set to 25 u, melted the middle of the stack at 5000 K, held it at 3200 K for 4.5 ps, cooled it to 1400 K in 9 ps and then to 100 K, and relaxed it. r²SCAN at 500 eV (PAW, Γ point, dipole correction) then relaxed it for up to 12 steps, towards 0.12 eV/Å. Atoms tagged 0 stayed where the potentials put them, and those tagged 2 moved as one body. The undoped stacks' and crystalline oxides' values were calculated beforehand in the DFT code, with the same PAW files. A threshold shift is the vacuum step of a blank, which is the same stack with a layer of HfO₂, less this stack's.", "check_against_measurements": "This method missed its check: for six elements, differences between mean shifts were 0.32 V off, where 0.25 was allowed and predicting no change gives 0.44. That supports a large change's direction, and not its size. The other quantities are unchecked. No measured shift was compared for Ce. No measured shift was compared for Nb.", "limits": "There is no silicon channel, gate metal or fixed charge, and the layer was put at the interface by hand. The potentials have no explicit long-range electrostatics. PET-MAD's energies favour large dipoles more than r²SCAN's do, so it probably exaggerates differences between layers. The slab's free faces can set its gap. The melt's height is fixed by an assumed volume for each oxide, which the added thickness mostly repeats.", "note": "This is one small glass. Its step scatters from glass to glass by 0.6 to 1.2 V, depending on the layer, so only the mean of many is a prediction. A state's shares are as the DFT code divides it among the atoms, and another division would give other shares.", "zero_of_the_shifts": "The blank only adds HfO₂ to HfO₂, which should shift nothing, yet its vacuum step lies 0.26 ± 0.05 V from that of the stack with no layer, for an unknown cause. So the zero of these shifts is unsure by about that much, and those from the blank were mostly more negative than the measured ones.", "threshold_shift_of_all_cells_V": {"mean": -0.548, "standard_error": 0.058, "cells": 121, "mean_from_the_stack_with_no_layer": -0.285}, "r2SCAN": {"vacuum_step_hafnia_less_silica_eV": -1.326, "slab_gap_eV": 1.597, "highest_filled_state_shares": {"O": 0.92, "Si": 0.02, "Hf": 0.01, "Ce": 0.05, "Nb": 0.0}, "lowest_empty_state_shares": {"O": 0.04, "Si": 0.0, "Hf": 0.0, "Ce": 0.95, "Nb": 0.0}, "threshold_shift_V": 0.06, "largest_force_left_eV_per_angstrom": 0.663, "dopants": {"Ce": {"effective_coordination_number": 4.58, "oxygen_bond_angstrom": 2.218, "share_of_its_oxygens_on_Si": 0.39, "share_of_its_oxygens_on_Hf": 0.61}, "Nb": {"effective_coordination_number": 4.39, "oxygen_bond_angstrom": 1.901, "share_of_its_oxygens_on_Si": 0.44, "share_of_its_oxygens_on_Hf": 0.33}}, "Si_O_Si_bridges": 38, "oxygens_on_one_Si": 20, "O_O_bonds": 0}, "structure_from_the_learned_potentials": {"cell_angstrom": [10.5, 10.5, 29.0], "elements": "O O Si O O O O O O Si Si O Si Si Si O O O Si O O O Si O O O Si Si O O Si O O O Si O Si O O Si O O O O O Si O Si O Si Si O O Si Si Si O O O O O Si O O O O Si Si O O O O Hf O O Hf Hf O O Hf O O O Hf O O O O O O O O O Hf O O O Hf Hf O O Hf O Hf O O Hf O Hf O Hf O O O Hf O Hf Hf O O O O O Hf Hf O Hf Hf Hf Hf O O O O O O Hf O O O O Hf O O O Ce Ce O O O O O O O O Ce O O O O Ce O O Nb Nb Ce O Ce O", "tags": "0111101110000010111110111110000101101110001000100110001101101110110101012112212111112221121122221122211112222121211112222211211211111122112222221111111111111111111111111", "positions_angstrom": [[4.499, 5.243, 7.87], [1.999, 2.925, 9.631], [2.71, 5.517, 14.319], [9.89, 4.422, 15.664], [1.02, 5.822, 11.203], [5.368, 9.921, 7.7], [0.355, 8.474, 15.808], [8.355, 8.038, 9.595], [7.859, 8.926, 11.903], [0.792, 3.009, 8.521], [7.914, 2.068, 6.246], [8.447, 5.785, 8.379], [2.76, 0.124, 5.506], [0.438, 2.083, 5.736], [7.911, 6.475, 9.725], [2.792, 8.955, 5.092], [6.202, 6.781, 15.84], [10.44, 8.933, 11.287], [10.05, 5.848, 11.955], [5.186, 3.714, 9.752], [9.023, 0.09, 9.975], [0.823, 3.657, 5.351], [6.744, 9.946, 17.112], [5.875, 1.148, 9.692], [7.953, 2.895, 13.938], [8.98, 1.782, 11.908], [2.12, 2.166, 11.099], [3.788, 9.513, 7.893], [1.086, 4.467, 7.802], [6.609, 2.054, 5.241], [2.963, 7.455, 5.923], [6.287, 6.157, 9.778], [4.731, 3.863, 5.616], [6.435, 2.705, 11.664], [4.948, 5.26, 9.429], [4.02, 1.155, 5.087], [2.606, 6.117, 11.403], [9.881, 7.103, 12.983], [9.417, 9.7, 14.002], [8.201, 5.135, 6.922], [9.337, 1.757, 5.493], [6.716, 5.608, 6.353], [0.902, 1.02, 10.916], [8.079, 3.522, 6.95], [2.84, 0.066, 7.125], [6.01, 0.874, 8.116], [3.629, 5.732, 10.23], [5.057, 2.26, 5.774], [9.622, 5.495, 6.152], [9.836, 1.383, 10.532], [5.265, 2.368, 10.598], [3.342, 8.028, 7.4], [1.396, 0.926, 5.046], [5.08, 5.308, 6.341], [3.46, 9.124, 11.04], [3.748, 9.493, 19.358], [7.493, 1.018, 7.437], [2.926, 10.02, 12.321], [6.966, 5.993, 13.304], [1.676, 6.366, 5.94], [3.182, 5.42, 12.768], [7.502, 2.015, 12.667], [9.954, 2.624, 9.448], [4.261, 6.503, 5.542], [3.343, 9.537, 9.482], [4.941, 5.848, 18.101], [0.707, 5.04, 6.289], [8.923, 9.113, 10.696], [0.707, 1.94, 7.318], [1.654, 2.824, 12.494], [5.08, 1.998, 7.386], [3.787, 1.902, 11.166], [9.229, 4.804, 22.415], [7.294, 0.103, 18.459], [1.934, 6.086, 17.246], [3.977, 2.217, 23.521], [7.477, 2.218, 23.523], [1.076, 0.425, 14.832], [5.726, 6.166, 23.896], [4.358, 7.304, 16.74], [3.679, 0.259, 18.271], [8.736, 6.746, 15.353], [3.658, 7.979, 18.841], [0.248, 6.487, 15.894], [0.473, 8.94, 22.139], [9.23, 3.361, 23.945], [3.977, 8.939, 22.136], [3.901, 5.658, 15.442], [1.982, 4.908, 20.274], [3.981, 6.218, 21.937], [0.838, 0.125, 17.521], [1.917, 1.852, 19.958], [7.472, 8.938, 22.138], [9.222, 10.052, 22.423], [7.475, 6.219, 21.937], [9.223, 0.918, 23.895], [7.689, 2.898, 18.452], [0.671, 3.435, 19.916], [5.725, 10.056, 22.426], [7.482, 3.689, 22.129], [2.226, 3.359, 23.939], [2.5, 0.131, 16.244], [7.598, 4.924, 17.177], [7.758, 6.975, 17.185], [9.205, 10.353, 20.361], [0.478, 6.22, 21.936], [5.73, 4.806, 22.414], [5.726, 0.921, 23.902], [0.474, 7.463, 23.526], [5.465, 3.482, 16.612], [3.976, 7.464, 23.525], [3.944, 0.503, 14.569], [9.221, 8.607, 23.95], [9.824, 1.974, 19.196], [2.749, 4.239, 17.083], [9.757, 6.532, 17.705], [9.332, 3.396, 17.325], [0.476, 2.216, 23.519], [2.225, 6.164, 23.892], [3.98, 3.688, 22.127], [2.226, 0.917, 23.892], [0.473, 0.969, 21.936], [1.945, 4.239, 15.03], [5.945, 3.972, 18.573], [7.472, 7.463, 23.527], [3.859, 3.349, 18.658], [0.535, 0.162, 19.545], [2.225, 10.051, 22.42], [9.885, 10.259, 15.916], [3.937, 1.668, 19.819], [2.44, 9.916, 20.288], [3.145, 2.174, 16.318], [5.131, 9.847, 20.172], [9.66, 4.756, 20.162], [3.983, 0.969, 21.938], [2.225, 8.607, 23.948], [7.827, 1.363, 19.786], [5.829, 8.649, 17.454], [7.473, 0.969, 21.939], [0.478, 3.689, 22.125], [5.722, 8.61, 23.954], [2.229, 4.803, 22.414], [9.226, 6.166, 23.894], [5.728, 3.363, 23.94], [0.413, 8.586, 19.317], [6.773, 4.777, 14.865], [0.079, 2.965, 14.045], [0.9, 3.698, 17.874], [7.408, 7.203, 19.164], [1.677, 6.767, 14.352], [6.604, 0.676, 13.111], [9.448, 1.8, 16.178], [2.673, 7.747, 11.447], [5.533, 8.775, 14.114], [5.031, 9.193, 11.442], [7.77, 7.987, 13.782], [5.226, 3.066, 14.109], [8.071, 9.229, 16.413], [5.853, 2.22, 19.914], [3.229, 8.829, 16.138], [5.607, 7.084, 19.968], [8.789, 5.838, 10.93], [5.848, 4.97, 20.325], [4.922, 2.014, 15.518], [4.984, 10.142, 13.14], [0.575, 6.656, 19.475], [6.128, 0.632, 16.182], [0.814, 8.919, 13.219], [9.995, 4.515, 12.856]]}, "structure_after_r2SCAN": {"cell_angstrom": [10.5, 10.5, 29.0], "elements": "O O Si O O O O O O Si Si O Si Si Si O O O Si O O O Si O O O Si Si O O Si O O O Si O Si O O Si O O O O O Si O Si O Si Si O O Si Si Si O O O O O Si O O O O Si Si O O O O Hf O O Hf Hf O O Hf O O O Hf O O O O O O O O O Hf O O O Hf Hf O O Hf O Hf O O Hf O Hf O Hf O O O Hf O Hf Hf O O O O O Hf Hf O Hf Hf Hf Hf O O O O O O Hf O O O O Hf O O O Ce Ce O O O O O O O O Ce O O O O Ce O O Nb Nb Ce O Ce O", "tags": "0111101110000010111110111110000101101110001000100110001101101110110101012112212111112221121122221122211112222121211112222211211211111122112222221111111111111111111111111", "positions_angstrom": [[4.499, 5.243, 7.87], [2.052, 2.869, 9.559], [3.02, 5.63, 14.221], [10.498, 4.585, 15.527], [1.079, 5.931, 11.152], [5.368, 9.921, 7.7], [0.75, 8.752, 15.856], [8.309, 8.131, 9.523], [7.968, 9.021, 11.895], [0.792, 3.009, 8.521], [7.914, 2.068, 6.246], [8.447, 5.785, 8.379], [2.76, 0.124, 5.506], [0.438, 2.083, 5.736], [7.927, 6.551, 9.682], [2.792, 8.955, 5.092], [6.594, 7.009, 15.614], [10.507, 8.906, 11.085], [10.103, 5.938, 11.905], [5.184, 3.8, 9.788], [9.064, 0.179, 9.98], [0.823, 3.657, 5.351], [6.884, 10.208, 16.904], [5.928, 1.202, 9.682], [7.892, 3.092, 13.909], [9.02, 1.881, 11.932], [2.205, 2.202, 11.049], [3.788, 9.513, 7.893], [1.086, 4.467, 7.802], [6.609, 2.054, 5.241], [2.963, 7.455, 5.923], [6.305, 6.23, 9.764], [4.731, 3.863, 5.616], [6.481, 2.78, 11.634], [4.972, 5.335, 9.406], [4.02, 1.155, 5.087], [2.662, 6.202, 11.335], [9.999, 7.189, 12.945], [9.683, 9.796, 13.846], [8.201, 5.135, 6.922], [9.337, 1.757, 5.493], [6.716, 5.608, 6.353], [0.928, 1.098, 11.016], [8.079, 3.522, 6.95], [2.84, 0.066, 7.125], [6.01, 0.874, 8.116], [3.641, 5.89, 10.115], [5.057, 2.26, 5.774], [9.622, 5.495, 6.152], [9.867, 1.455, 10.576], [5.317, 2.43, 10.571], [3.342, 8.028, 7.4], [1.396, 0.926, 5.046], [5.08, 5.308, 6.341], [3.556, 9.19, 11.033], [3.957, 9.432, 19.298], [7.493, 1.018, 7.437], [2.999, 10.118, 12.277], [7.217, 6.167, 13.186], [1.676, 6.366, 5.94], [3.321, 5.474, 12.628], [7.547, 2.134, 12.67], [9.986, 2.688, 9.49], [4.261, 6.503, 5.542], [3.372, 9.572, 9.482], [5.971, 6.12, 17.914], [0.707, 5.04, 6.289], [8.954, 9.169, 10.622], [0.707, 1.94, 7.318], [1.834, 3.01, 12.386], [5.08, 1.998, 7.386], [3.856, 1.906, 11.126], [9.324, 4.853, 22.318], [7.548, 0.318, 18.235], [2.42, 6.084, 17.078], [4.073, 2.266, 23.424], [7.573, 2.267, 23.426], [1.223, 0.61, 14.726], [5.822, 6.216, 23.798], [4.703, 7.458, 16.6], [3.813, 0.202, 18.218], [9.169, 7.159, 15.482], [4.096, 7.92, 18.77], [0.592, 6.744, 15.934], [0.569, 8.99, 22.042], [9.326, 3.411, 23.848], [4.072, 8.989, 22.039], [4.364, 6.155, 14.96], [2.016, 4.929, 20.188], [4.077, 6.267, 21.84], [0.87, 0.281, 17.453], [2.025, 1.832, 19.865], [7.567, 8.988, 22.04], [9.317, 10.102, 22.325], [7.571, 6.269, 21.84], [9.318, 0.967, 23.798], [7.873, 3.253, 18.496], [0.727, 3.382, 19.886], [5.82, 10.105, 22.328], [7.577, 3.739, 22.032], [2.322, 3.408, 23.841], [2.511, 0.041, 16.185], [7.83, 4.714, 16.443], [7.959, 6.63, 17.048], [9.288, 10.386, 20.268], [0.573, 6.27, 21.838], [5.825, 4.855, 22.317], [5.821, 0.97, 23.804], [0.57, 7.512, 23.428], [5.06, 3.824, 16.562], [4.071, 7.513, 23.428], [3.98, 0.597, 14.563], [9.317, 8.657, 23.852], [9.912, 2.01, 19.127], [2.806, 4.128, 17.083], [9.998, 6.026, 17.66], [9.485, 3.623, 17.105], [0.571, 2.266, 23.422], [2.32, 6.213, 23.794], [4.075, 3.737, 22.03], [2.321, 0.967, 23.795], [0.569, 1.018, 21.839], [2.604, 4.232, 14.975], [5.978, 4.008, 18.517], [7.567, 7.513, 23.429], [3.943, 3.42, 18.738], [0.622, 0.122, 19.435], [2.32, 10.1, 22.323], [10.029, 10.471, 15.765], [4.032, 1.642, 19.737], [2.58, 9.833, 20.173], [3.053, 2.059, 16.423], [5.326, 9.867, 20.124], [9.729, 4.788, 20.174], [4.079, 1.018, 21.841], [2.321, 8.656, 23.851], [7.955, 1.494, 19.677], [6.019, 8.907, 17.274], [7.568, 1.019, 21.842], [0.573, 3.738, 22.028], [5.818, 8.66, 23.857], [2.325, 4.852, 22.317], [9.321, 6.215, 23.796], [5.824, 3.413, 23.843], [0.52, 8.576, 19.073], [6.535, 4.881, 14.536], [0.365, 3.144, 13.969], [0.997, 3.749, 17.879], [7.994, 7.432, 18.975], [1.81, 6.718, 14.288], [6.701, 0.77, 13.118], [9.634, 2.025, 16.001], [2.757, 7.83, 11.482], [5.612, 8.915, 14.092], [5.12, 9.279, 11.437], [7.913, 8.136, 13.823], [5.14, 3.109, 14.007], [8.115, 9.745, 15.935], [5.968, 2.22, 19.755], [3.475, 8.836, 16.04], [6.235, 7.252, 19.87], [8.863, 5.975, 10.867], [5.914, 5.08, 20.207], [4.786, 2.158, 15.497], [5.068, 10.263, 13.122], [0.56, 6.617, 19.528], [6.108, 1.002, 16.208], [0.922, 9.006, 12.999], [10.042, 4.553, 12.721]]}, "run_times": ["melt and quench of 2 cells with the learned potential PET-MAD, 64 runs (169 atoms): 2,095 to 5,695 s each on 4 vCPUs (AMD EPYC, Intel Xeon).", "r²SCAN relaxation, 127 runs (169 atoms): 546 to 6,864 s each on 16 vCPUs (AMD EPYC, Intel Xeon).", "HSE06 single point, 4 runs (169 atoms): 672 to 1,962 s each on 16 vCPUs (AMD EPYC, Intel Xeon).", "r²SCAN relaxation, with no result as it passed its time limit: 21,604 s on 16 vCPUs (Intel Xeon)."]}